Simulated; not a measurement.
{"formula": "CsSnF3", "space_group": "Pnma", "property": "Seebeck coefficient against doping and temperature", "of": {"carriers": "holes"}, "method": {"name": "Boltzmann equation at a constant relaxation time, on r²SCAN's bands with spin–orbit coupling", "program": "The DFT code and BoltzTraP2 26.3.1", "known_error": "In our only tests with gaps over 1 eV in r²SCAN, on three oxides and TiCoSb, whose gaps reach 2.2 eV, it fell short of all 14 measured coefficients, typically by a third. Our checks add no k-points between the lines that a note describes, so a value can occasionally be off by several times what they show, above all where many bands cross near an edge, as in a supercell."}, "notes": ["Each mass is that of one parabolic band with as many holes and the same conductivity or Seebeck coefficient.", "The values without an axis are for grains of all orientations side by side.", "While one sign of carrier conducts, the coefficient depends on how the relaxation time changes with energy, and not on its length. The second set of values has scattering in proportion to the density of states, which in doped crystals missed measurements by more, nearly always falling short, and sometimes had the wrong sign.", "Doping only moves the Fermi level in the static crystal's bands, which is crude at 10²¹ per cm³. Phonon drag and polarons are left out, and whether the crystal can be so doped or so heated isn't calculated.", "The remaining notes are on the crystal's structure and ground state.", "The gap of a halide in r²SCAN is typically 25 to 35% too narrow, by our tests."], "caution": "Some of these results are doubtful; see the notes after them.", "structure": {"cell": {"a": 6.824, "b": 4.467, "c": 14.676}, "sites": [["Cs", "4c", 0.0408, 0.25, 0.1453], ["Sn", "4c", 0.451, 0.25, 0.8873], ["F", "4c", 0.0965, 0.25, 0.3663], ["F", "4c", 0.1879, 0.25, 0.9522], ["F", "4c", 0.2936, 0.25, 0.7688]], "relaxed_in": "r²SCAN", "starting_structure": "a measured one from the Crystallography Open Database"}, "values": {"net_doping_per_cm3": [1e+18, 1e+19, 1e+20, 1e+21], "seebeck_coefficient_microvolt_per_K": {"300 K": [659, 460, 266, 98], "600 K": [739, 541, 343, 155], "900 K": [780, 582, 384, 190]}, "seebeck_coefficient_with_scattering_by_density_of_states_microvolt_per_K": {"300 K": [616, 418, 224, 79], "600 K": [712, 514, 318, 141], "900 K": [763, 565, 367, 179]}, "seebeck_coefficient_by_axis_microvolt_per_K": {"a": {"300 K": [670, 471, 275, 85], "600 K": [724, 525, 327, 127], "900 K": [754, 556, 357, 159]}, "b": {"300 K": [664, 465, 271, 106], "600 K": [748, 550, 353, 164], "900 K": [789, 591, 393, 198]}, "c": {"300 K": [644, 445, 250, 84], "600 K": [723, 525, 328, 143], "900 K": [769, 571, 373, 182]}}, "conductivity_over_relaxation_time_1e18_per_ohm_m_s": {"300 K": [0.012, 0.12, 1.1, 9.6], "600 K": [0.0098, 0.098, 0.97, 8.9], "900 K": [0.0088, 0.088, 0.88, 8.3]}, "conductivity_over_relaxation_time_by_axis_1e18_per_ohm_m_s": {"a": {"300 K": [0.0046, 0.046, 0.46, 4.1], "600 K": [0.0037, 0.037, 0.37, 3.2], "900 K": [0.0031, 0.031, 0.3, 2.7]}, "b": {"300 K": [0.021, 0.21, 2.0, 18], "600 K": [0.018, 0.18, 1.8, 17], "900 K": [0.017, 0.17, 1.7, 17]}, "c": {"300 K": [0.01, 0.1, 0.96, 6.9], "600 K": [0.0073, 0.073, 0.72, 6.1], "900 K": [0.0062, 0.062, 0.61, 5.6]}}, "fermi_level_below_the_valence_band_top_eV": {"300 K": [-0.14, -0.08, -0.02, 0.08], "600 K": [-0.33, -0.21, -0.09, 0.06], "900 K": [-0.54, -0.36, -0.18, 0.02]}, "conductivity_mass_in_electron_masses": {"300 K": [2.4, 2.4, 2.5, 2.9], "600 K": [2.9, 2.9, 2.9, 3.2], "900 K": [3.2, 3.2, 3.2, 3.4]}, "seebeck_mass_in_electron_masses": {"300 K": [3.6, 3.6, 3.6, 3.5], "600 K": [3.3, 3.3, 3.3, 3.2], "900 K": [3.1, 3.1, 3.1, 2.9]}, "highest_power_factor_over_relaxation_time_1e10_W_per_m_K2_s": {"300 K": 11, "600 K": 21, "900 K": 30}, "doping_at_that_power_factor_per_cm3": {"300 K": 4e+20, "600 K": 9e+20, "900 K": 1e+21}, "seebeck_coefficient_at_that_power_factor_microvolt_per_K": {"300 K": 155, "600 K": 166, "900 K": 190}, "gap_of_these_bands_eV": 4.1}, "ground_state": {"method": "r²SCAN", "program": "dft", "energy_above_hull_meV_per_atom": 10, "magnetic_order": "none"}, "notes_on_the_results": {"notes": ["The bands have a gap of 4.10 eV, against a gap of 4.12 eV without spin–orbit coupling.", "The sums count the calculated bands' states within 1.2 eV of the band edges, with BoltzTraP2's limit on the Fermi function's argument (fd._FD_XMAX) set to 60. For the second set, our script finds the mean squared velocity at each energy in bins of 0.005 meV, on up to eight randomly shifted k-meshes.", "BoltzTraP2 interpolated the bands from 1,217 k-points that symmetry leaves distinct, and misses further points near the edges by about 1 meV. The crystal's lattice planes lie up to 14.7 Å apart, so each k-point near a band edge was put on a line of 16 across the zone, at right angles to those planes. As a check, the sums were repeated with lines of half as many, and with a Fourier series that is smoother from one line to the next, each time with other random shifts. That changes the given tables of Seebeck coefficients and conductivities by 2% or less, with a coefficient's size taken as at least 86 μV/K and at most 500.", "The highest power factor is sought among the dopings of 10¹⁷ to 10²¹ per cm³ that give the coefficient the carriers' own sign, and leave the Fermi level within 0.5 eV of the gap. At 900 K it is still rising at one of those limits.", "The remaining notes are on the crystal's structure and ground state.", "The crystal's relaxation began in space group P2_1/c with 20 atoms in the primitive cell, and ended within 0.03 Å of the higher symmetry of space group Pnma."]}, "run_times": {"this_property": ["r²SCAN+SOC single point with band energies, 3 runs (20 atoms, 24 k-points): from 48 s (bands at 30 k-points) to 2.2 min (bands at 174 k-points) on 16 vCPUs, summing to 4.7 min.", "r²SCAN+SOC single point with band energies, 5 runs (20 atoms, 24 k-points): from 3.8 min to 5.0 min (both of those: bands at 182 k-points) on 16 vCPUs (Intel Xeon), summing to 21 min.", "BoltzTraP2, band interpolation and Boltzmann transport, 3 runs (20 atoms, 8 bands): from 8 s (613 irreducible k-points) to 28 s (1,217 irreducible k-points) on 4 vCPUs (AMD EPYC), summing to 58 s.", "Together these used 7.0 vCPU-hours."]}}